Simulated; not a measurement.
{"formula": "RbBaPdF6", "space_group": "Imma", "property": "relaxed structure and formation energy", "method": {"name": "r²SCAN", "program": "dft", "known_error": "On oxides and halides in our tests, it missed measured formation enthalpies by 0.07 eV per atom and volumes by 1% on average. Its competing phases and elements may have used any of our builds. Put on one zero, their energies agreed within 0.13 meV per atom in nine of ten, but about one magnetic run in fifty ended in another state."}, "notes": ["A learned potential took the relaxation's first steps, and DFT finished it. No distortion of lower symmetry was looked for, except any that an order of spins or orbitals brings, so the crystal may be unstable against one.", "The hull is built from a list of measured and predicted phases of these elements, in the same method. Most of those were relaxed by a learned potential and then loosely by DFT, which in a few left the potential's cell as it was.", "In our tests the cohesive energies of 22 transition metals missed by 0.4 eV per atom on average, and a compound carries its elements' errors in proportion.", "A label such as F1 counts that element's sites, in the structure's order.", "The formation energy is relative to bcc Rb, bcc Ba, fcc Pd (ferromagnetic in r²SCAN, unlike the real metal; the moments lower that metal by about 10 meV per Pd atom) and F₂ molecules.", "Our list of phases has no other structure of this formula, so none was compared.", "r²SCAN can choose the wrong magnetic order, or give one to a crystal that really has none."], "caution": "Some of these results are doubtful; see the notes after them.", "values": {"formation_energy_eV_per_atom": -2.763, "energy_above_hull_meV_per_atom": 45, "cohesive_energy_eV_per_atom": 4.11, "band_gap_eV": 1.49, "gap_is_direct": false, "least_direct_gap_eV": 1.51, "density_g_per_cm3": 4.28, "volume_Å3_per_atom": 19.12, "magnetic_order": "antiferromagnetic", "kind_of_order_is_decided_in_this_method": true, "net_moment_μB_per_formula_unit": 0.0, "dimensions_of_bonding": 3, "is_polar": false, "nearest_neighbours_Å": {"Pd–F": 1.96, "Ba–F": 2.53, "Rb–F": 2.78}, "neighbours": {"Rb": "9 F (1 at 2.78, 4 at 2.97 and 4 at 3.31 Å)", "Ba": "8 F (2 at 2.53, 4 at 2.74 and 2 at 2.76 Å) [distorted BaF₈ hexagonal bipyramid]", "Pd": "6 F (4 at 1.96 and 2 at 2.17 Å)", "F1": "2 Pd at 2.17 Å (141° apart) and 2 Ba at 2.76 Å", "F2": "2 Ba at 2.53 Å and 1 Rb at 2.78 Å", "F3": "1 Pd at 1.96 Å, 1 Ba at 2.74 Å and 2 Rb at 2.97 and 3.31 Å"}, "shortest_distances_of_other_pairs_Å": {"Ba–Pd": 3.86, "Rb–Pd": 3.92}, "lowest_mixture_of_other_formulas": [{"formula": "Ba2PdF6", "space_group": "Cmce", "share_of_atoms": 0.5, "formation_energy_eV_per_atom": -3.277, "structure_is_from": "the Materials Project"}, {"formula": "Rb2PdF6", "space_group": "Fm-3m", "share_of_atoms": 0.5, "formation_energy_eV_per_atom": -2.34, "structure_is_from": "the Materials Project"}], "energy_above_that_mixture_meV_per_atom": 45}, "structure": {"cell": {"a": 8.176, "b": 8.374, "c": 10.054}, "sites": [["Rb", "4e", 0, 0.25, 0.5823], ["Ba", "4a", 0, 0, 0], ["Pd", "4c", 0.25, 0.25, 0.25], ["F", "4e", 0, 0.25, 0.1788], ["F", "4e", 0, 0.25, 0.8584], ["F", "16j", 0.2095, 0.0855, 0.3842]], "relaxed_in": "r²SCAN", "before_relaxation": {"source": "a calculated one from the Alexandria database", "space_group": "Imma", "cell": {"a": 8.372, "b": 8.517, "c": 10.153}, "sites": [["Rb", "4e", 0, 0.25, 0.583], ["Ba", "4a", 0, 0, 0], ["Pd", "4c", 0.25, 0.25, 0.25], ["F", "4e", 0, 0.25, 0.1884], ["F", "4e", 0, 0.25, 0.8586], ["F", "16j", 0.214, 0.0859, 0.3859]]}}, "notes_on_the_results": {"notes": ["Through its 8 F, Ba shares edges with 2 Ba and 4 Pd. Through its 6 F, Pd shares edges with 4 Ba, and corners with 2 Pd (Pd–F–Pd 141°). That count leaves out Rb.", "The band gap is indirect, from the zone-boundary point k = (0.5, 0, 0.5) to a point near k = (0.5, 0.5, 0.5). The least direct gap lies at a point near k = (0.5, 0.5, 0.5). Here k is in the reciprocal axes of the conventional cell.", "Without a U, the gap in r²SCAN of a compound with moments on an open d shell can be several times too narrow."]}, "run_times": {"relaxation_and_ground_state": ["The learned potential PET-MAD, first guess at the structure, which DFT may not use (18 atoms): 10 s on 4 vCPUs (AMD EPYC).", "r²SCAN single point, 8 runs (18 atoms): from 19 s (3×3×3 k-mesh, spin-polarised) to 55 s (4×4×4 k-mesh, spin-polarised, light settings) on 4 vCPUs (Intel Xeon), summing to 4.3 min.", "r²SCAN single point, 16 runs: from 14 s (18 atoms, 4×4×4 k-mesh, spin-polarised, light settings) to 58 s (18 atoms, 288 k-points, spin-polarised) on 16 vCPUs (Intel Xeon), summing to 7.4 min.", "r²SCAN relaxation, 4 runs (18 atoms, spin-polarised): from 31 s (3×3×3 k-mesh, 7 steps) to 40 s (5×5×5 k-mesh, 6 steps) on 16 vCPUs (Intel Xeon), summing to 2.3 min.", "r²SCAN single point, 2 runs (18 atoms, 288 k-points, spin-polarised): 2.3 to 4.3 min each on 16 vCPUs.", "r²SCAN single point with band energies, 2 runs (18 atoms, 5×5×5 k-mesh, spin-polarised): 28 s (bands at 36 k-points) and 30 s (bands at 70 k-points) on 16 vCPUs (Intel Xeon).", "Together these used 4.9 vCPU-hours."]}}